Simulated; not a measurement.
{"formula": "Th3Ni4Si4", "space_group": "Immm", "property": "optical response and colour of a metal", "method": {"name": "r²SCAN", "program": "dft", "known_error": "In our tests on 21 metals, its reflectance near 633 nm missed the measured one by 4 percentage points in the median, but by 19 to 28 in copper, TiN and AuAl₂, and in an earlier test by 38 in VN."}, "notes": ["The spectrum is that of independent particles, without local fields or spin–orbit coupling. The free electrons' damping isn't calculated, but taken as 0.1 eV. The transitions between bands are smeared by 0.1 eV, and their lifetimes, which would smooth peaks and dips, are left out.", "A reflectance is a flat surface's at normal incidence, and the colour is that of its mirror reflection in daylight. They and ε are means over polarisations. The film is free-standing and has that mean ε, and the sunlight is AM1.5G. The sphere is far smaller than the wavelength, and a value for a range is a mean over photon energy.", "The lowest plasmon is taken as the first energy at which ε₁ rises through zero with an ε₂ under 2, or under 5 if that zero is sharp. The strongest peak of energy loss can lie far higher. Over 8 eV ε₁ often grazes zero, so the plasmon can be many eV wide, and another zero could have counted. Its energy hasn't been tested against measurement."], "values": {"unscreened_plasma_energy_of_free_electrons_eV": 3.18, "least_unscreened_plasma_energy_over_polarisations_eV": 2.95, "polarisation_of_plasmon_and_onset": "along a", "lowest_plasmon_eV": 15.82, "interband_onset_eV": null, "reflectance_percent": {"450 nm": 47, "550 nm": 48, "633 nm": 47, "650 nm": 47}, "permittivity_at_633_nm": {"ε1": 4.7, "ε2": 17}, "interband_ε2": {"0.5 eV": 53, "0.75 eV": 38, "1 eV": 29, "1.25 eV": 25, "1.5 eV": 19, "2 eV": 17, "3 eV": 14, "5 eV": 11}, "colour_CIELAB": {"L*": 74, "a*": -1, "b*": 1, "C*": 1}, "sunlight_absorbed_by_an_opaque_piece_percent": 47, "daylight_through_a_10_nm_film_percent": 27, "width_of_hyperbolic_range_eV": 0.0, "absorption_of_a_small_sphere_in_water_um2_per_um3": {"400 to 700 nm": 14, "700 to 1350 nm": 6.4}, "mean_interband_ε2_from_800_to_2500_nm": 32}, "structure": {"cell": {"a": 4.087, "b": 4.109, "c": 23.196}, "sites": [["Th", "2a", 0, 0, 0], ["Th", "4j", 0.5, 0, 0.1525], ["Ni", "4i", 0, 0, 0.2485], ["Ni", "4j", 0.5, 0, 0.4024], ["Si", "4i", 0, 0, 0.4476], ["Si", "4j", 0.5, 0, 0.3012]], "relaxed_in": "r²SCAN", "starting_structure": "a calculated one from the Open Quantum Materials Database"}, "ground_state": {"method": "r²SCAN", "program": "dft", "energy_above_hull_meV_per_atom": 0, "magnetic_order": "none"}, "notes_on_the_results": {"notes": ["The free electrons' plasma energy is 3.18 eV (3.3 along a, 3.3 along b and 3.0 along c). The plasmon is given for light polarised along a, where the crystal conducts best. That polarisation's ε₁ first rises through zero at 0.96 eV, but with an ε₂ of 27 that is too damped to count as a plasmon. The lowest zero that is sharp, or has little loss, is the plasmon at 15.82 eV.", "For light polarised along a, the ε₂ of the transitions between bands is already over 1 at 0.3 eV, the lowest energy that is looked at, so no onset is given. A clear window, in which it stays under 1 just above the plasmon, is looked for only where the plasmon lies under 5 eV.", "At 633 nm, depending on the polarisation, it reflects 47% along a, 47% along b and 49% along c, a contrast of 2 points.", "The absorption of a small sphere of it in water has no strong, clear peak between 0.5 and 5 eV, but rises to 41 μm² per μm³ by 5 eV. The sphere's plasmon needs ε₁ near −3.5 and a small ε₂.", "From 3.06 eV to 4.05 eV, ε₁ is negative for one polarisation and positive for another, and that is the widest of several such stretches. But to count as hyperbolic it has to be larger in size than ε₂ in both, and no such range is 0.05 eV wide. Within that stretch it comes nearest at 3.36 eV, where ε is −0.79 + 12i along a, 2.2 + 11i along b and −1.3 + 12i along c."]}, "run_times": {"this_property": ["r²SCAN single point with independent-particle optics (11 atoms, 324 k-points, 162-point k-mesh for the optics, 178 bands, k·p interpolation between the k-points): 4.4 min on 4 vCPUs (Intel Xeon)."]}}